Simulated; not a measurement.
{"formula": "Ti2Mn2Fe2GeSi", "space_group": "P-4m2", "property": "relaxed structure and formation energy", "method": {"name": "r²SCAN", "program": "dft", "known_error": "On magnetic metals in our tests, it missed measured formation enthalpies by 0.08 eV per atom and volumes by 2% on average. Its competing phases and elements may have used any of our builds. Put on one zero, their energies agreed within 0.13 meV per atom in nine of ten, but about one magnetic run in fifty ended in another state."}, "notes": ["A learned potential took the relaxation's first steps, and DFT finished it. No distortion of lower symmetry was looked for, except any that an order of spins or orbitals brings, so the crystal may be unstable against one.", "The hull is built from a list of measured and predicted phases of these elements, in the same method. Most of those were relaxed by a learned potential and then loosely by DFT, which in a few left the potential's cell as it was.", "In our tests the cohesive energies of 22 transition metals missed by 0.4 eV per atom on average, and a compound carries its elements' errors in proportion.", "The states at the Fermi level are averaged over about 0.1 eV.", "A label such as Ti1 counts that element's sites, in the structure's order.", "Our list of phases has no other structure of this formula, so none was compared.", "r²SCAN puts the magnetic metals Cr, Fe and Co too low in energy beside many of their compounds, so one that has been made can seem unstable, most of all where that element is among its competing phases. In our tests, the formation energies of CoSb, Co₂P, Zr₂Co, HfCo₂, FeGe, FeSi and Cr₃Si lay about 0.1 to 0.2 eV per atom above measured ones, but those of Pt's alloys with Cr or Fe (CrPt₃, FePt, FePt₃ and Fe₃Pt) lay about as far below.", "r²SCAN can give a metal moments that are too large, or that the real one lacks, and can choose the wrong order."], "caution": "Some of these results are doubtful; see the notes after them.", "structure": {"cell": {"a": 4.21, "c": 5.991}, "sites": [["Ti", "1a", 0, 0, 0], ["Ti", "1c", 0.5, 0.5, 0.5], ["Mn", "2g", 0, 0.5, 0.257], ["Fe", "2g", 0, 0.5, 0.7432], ["Ge", "1b", 0.5, 0.5, 0], ["Si", "1d", 0, 0, 0.5]], "relaxed_in": "r²SCAN", "before_relaxation": {"source": "a calculated one from the Open Quantum Materials Database", "space_group": "P-4m2", "cell": {"a": 4.083, "c": 5.776}, "sites": [["Ti", "1a", 0, 0, 0], ["Ti", "1c", 0.5, 0.5, 0.5], ["Mn", "2g", 0, 0.5, 0.2548], ["Fe", "2g", 0, 0.5, 0.7447], ["Ge", "1b", 0.5, 0.5, 0], ["Si", "1d", 0, 0, 0.5]]}}, "values": {"formation_energy_eV_per_atom": -0.306, "energy_above_hull_meV_per_atom": 177, "cohesive_energy_eV_per_atom": 4.52, "band_gap_eV": 0.0, "states_at_fermi_level_per_eV_per_atom": 0.54, "unenhanced_sommerfeld_coefficient_mJ_per_K2_per_mol_of_atoms": 1.28, "density_g_per_cm3": 6.54, "volume_Å3_per_atom": 13.27, "magnetic_order": "ferrimagnetic", "kind_of_order_is_decided_in_this_method": false, "net_moment_μB_per_formula_unit": 9.19, "dimensions_of_bonding": 3, "is_polar": false, "nearest_neighbours_Å": {"Mn–Si": 2.56, "Ti–Fe": 2.56, "Ti–Mn": 2.56, "Fe–Ge": 2.61}, "neighbours": {"Ti1": "4 Fe at 2.61 Å, 4 Mn at 2.61 Å, 4 Ge at 2.98 Å and 2 Si at 3.00 Å", "Ti2": "4 Mn at 2.56 Å, 4 Fe at 2.56 Å, 4 Si at 2.98 Å and 2 Ge at 3.00 Å", "Mn": "4 Ti (2 at 2.56 and 2 at 2.61 Å), 2 Si at 2.56 Å, 2 Ge at 2.61 Å and 5 Fe (1 at 2.91 and 4 at 2.98 Å)", "Fe": "4 Ti (2 at 2.56 and 2 at 2.61 Å), 2 Si at 2.56 Å, 2 Ge at 2.61 Å and 5 Mn (1 at 2.91 and 4 at 2.98 Å)", "Ge": "4 Fe at 2.61 Å, 4 Mn at 2.61 Å and 6 Ti (4 at 2.98 and 2 at 3.00 Å)", "Si": "4 Mn at 2.56 Å, 4 Fe at 2.56 Å and 6 Ti (4 at 2.98 and 2 at 3.00 Å)"}, "lowest_mixture_of_other_formulas": [{"formula": "Ti3Mn3Ge2Si", "space_group": "P-62m", "share_of_atoms": 0.562, "formation_energy_eV_per_atom": -0.626, "structure_is_from": "OQMD"}, {"formula": "Fe2TiSi", "space_group": "Fm-3m", "share_of_atoms": 0.25, "formation_energy_eV_per_atom": -0.525, "structure_is_from": "the Materials Project"}, {"formula": "Fe", "share_of_atoms": 0.125}, {"formula": "Mn", "share_of_atoms": 0.062}], "energy_above_that_mixture_meV_per_atom": 177}, "notes_on_the_results": {"notes": ["The formation energy is relative to ω-Ti (lower in r²SCAN than its usual form), antiferromagnetic δ-Mn (lower in r²SCAN than its usual form), ferromagnetic bcc Fe, diamond Ge and diamond Si.", "The magnetic order is undecided, since the lowest states are too close to rank with confidence."]}, "run_times": {"relaxation_and_ground_state": ["The learned potential PET-OMat, first guess at the structure, which DFT may not use (8 atoms): 7 s on 4 vCPUs (AMD EPYC).", "r²SCAN single point, 2 runs (8 atoms, spin-polarised): 25 s (96 k-points) and 62 s (400 k-points, light settings) on 4 vCPUs (AMD EPYC).", "r²SCAN relaxation, 8 runs (spin-polarised): from 21 s (8 atoms, 392 k-points, 8 steps) to 61 s (16 atoms, 196 k-points, 8 steps) on 16 vCPUs (AMD EPYC), summing to 4.4 min.", "r²SCAN single point, 12 runs (spin-polarised): from 14 s (16 atoms, 50 k-points) to 66 s (16 atoms, 200 k-points, light settings) on 4 vCPUs (AMD EPYC), summing to 6.9 min.", "r²SCAN single point, 10 runs (spin-polarised): from 16 s (16 atoms, 200 k-points, light settings) to 44 s (32 atoms, 128 k-points, light settings) on 16 vCPUs (AMD EPYC), summing to 4.3 min.", "r²SCAN single point with band energies (8 atoms, 810 k-points, bands at 207 k-points, spin-polarised): 22 s on 16 vCPUs (AMD EPYC).", "Together these used 3.0 vCPU-hours."]}}